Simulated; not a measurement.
{"material": "amorphous SiO₂/largely crystalline HfO₂ with an oxide layer of 75% Na and 25% Sn", "family": "dipole layers between amorphous silica and largely crystalline hafnia", "design": {"dopant": "Sn", "codopant": "Na", "share": 75}, "added_cations_1e14_per_cm2": {"Na": 5.44, "Sn": 1.81}, "method": "Learned potentials made this structure. NEP89 quenched the two films, and PET-MAD relaxed them, and then, with every mass set to 25 u, melted the middle of the stack at 5000 K, held it at 3200 K for 4.5 ps, cooled it to 1400 K in 9 ps and then to 100 K, and relaxed it. r²SCAN at 500 eV (PAW, Γ point, dipole correction) then relaxed it for up to 12 steps, towards 0.12 eV/Å. Atoms tagged 0 stayed where the potentials put them, and those tagged 2 moved as one body. The undoped stacks' and crystalline oxides' values were calculated beforehand in the DFT code, with the same PAW files. A threshold shift is the vacuum step of a blank, which is the same stack with a layer of HfO₂, less this stack's.", "check_against_measurements": "This method missed its check: for six elements, differences between mean shifts were 0.32 V off, where 0.25 was allowed and predicting no change gives 0.44. That supports a large change's direction, and not its size. The other quantities are unchecked. No measured shift was compared for Na. No measured shift was compared for Sn.", "limits": "There is no silicon channel, gate metal or fixed charge, and the layer was put at the interface by hand. The potentials have no explicit long-range electrostatics. PET-MAD's energies favour large dipoles more than r²SCAN's do, so it probably exaggerates differences between layers. The slab's free faces can set its gap. The melt's height is fixed by an assumed volume for each oxide, which the added thickness mostly repeats.", "note": "This is one small glass. Its step scatters from glass to glass by 0.6 to 1.2 V, depending on the layer, so only the mean of many is a prediction. A state's shares are as the DFT code divides it among the atoms, and another division would give other shares.", "zero_of_the_shifts": "The blank only adds HfO₂ to HfO₂, which should shift nothing, yet its vacuum step lies 0.26 ± 0.05 V from that of the stack with no layer, for an unknown cause. So the zero of these shifts is unsure by about that much, and those from the blank were mostly more negative than the measured ones.", "threshold_shift_of_all_cells_V": {"mean": -1.238, "standard_error": 0.077, "cells": 121, "mean_from_the_stack_with_no_layer": -0.966}, "r2SCAN": {"vacuum_step_hafnia_less_silica_eV": -0.812, "slab_gap_eV": 3.526, "highest_filled_state_shares": {"O": 0.94, "Si": 0.05, "Hf": 0.0, "Na": 0.01, "Sn": 0.0}, "lowest_empty_state_shares": {"O": 0.59, "Si": 0.02, "Hf": 0.06, "Na": 0.07, "Sn": 0.25}, "threshold_shift_V": -0.878, "largest_force_left_eV_per_angstrom": 0.077, "dopants": {"Na": {"effective_coordination_number": 3.72, "oxygen_bond_angstrom": 2.392, "share_of_its_oxygens_on_Si": 0.52, "share_of_its_oxygens_on_Hf": 0.43}, "Sn": {"effective_coordination_number": 4.52, "oxygen_bond_angstrom": 2.015, "share_of_its_oxygens_on_Si": 0.11, "share_of_its_oxygens_on_Hf": 0.78}}, "Si_O_Si_bridges": 47, "oxygens_on_one_Si": 3, "O_O_bonds": 0}, "structure_from_the_learned_potentials": {"cell_angstrom": [10.5, 10.5, 28.0], "elements": "O O O O O O O O O Si O O Si Si O Si Si Si O O O O O O O Si O O O O O Si O O O O O O O O O O Si Si Si O Si O O O Si O O O Si Si O O Si Si Si O Si O Si Si O O Si O Si Si O Hf O O O O O O O Hf Hf O O O Hf Hf O Hf O O O Hf Hf O Hf O O O Hf O O O O O O Hf O O O O Hf O O Hf O Hf Hf O O O O Hf O Hf O O O O O Hf O Hf Hf O Hf Hf O Hf O Hf O O O Na Na Sn O O Sn O O O Na Na Na O Na", "tags": "100100010010101110101101110110001101111000110010000000101110111110110000222121121221112121122211111112121211212221111122122112111222221221222122111111111111111", "positions_angstrom": [[2.273, 2.476, 10.075], [7.977, 2.748, 6.763], [0.426, 9.484, 7.346], [9.654, 1.134, 13.914], [2.584, 2.646, 5.636], [4.185, 0.449, 6.097], [9.515, 9.741, 5.159], [1.53, 5.771, 9.683], [2.039, 4.202, 7.662], [7.746, 1.691, 7.959], [0.01, 10.058, 12.096], [6.371, 1.012, 7.502], [2.456, 0.982, 9.397], [0.568, 9.525, 5.719], [5.501, 4.389, 12.906], [5.292, 5.022, 9.538], [1.427, 6.114, 11.286], [9.56, 9.828, 8.134], [6.501, 10.402, 10.265], [1.297, 8.131, 5.222], [8.449, 6.033, 10.109], [4.058, 0.566, 9.616], [8.597, 4.931, 5.522], [8.983, 8.006, 11.818], [7.465, 2.208, 9.47], [2.062, 2.958, 11.59], [0.085, 3.268, 6.134], [7.746, 5.879, 12.754], [5.541, 6.249, 10.549], [8.351, 9.051, 7.378], [9.152, 0.88, 7.963], [5.559, 10.349, 6.755], [3.504, 2.662, 12.4], [10.331, 5.774, 11.967], [2.138, 6.81, 7.398], [1.503, 10.389, 9.948], [9.603, 9.254, 9.633], [6.121, 2.022, 11.862], [1.848, 4.528, 11.885], [9.245, 4.48, 8.106], [2.243, 1.184, 7.788], [7.773, 6.522, 7.473], [8.851, 6.396, 11.644], [4.538, 7.202, 11.422], [9.147, 3.828, 6.598], [1.614, 5.299, 5.339], [4.98, 3.201, 11.918], [8.038, 7.598, 5.136], [1.598, 0.23, 5.386], [6.657, 4.666, 8.733], [1.607, 3.85, 6.144], [4.051, 5.562, 8.656], [10.165, 6.702, 6.502], [6.602, 9.758, 5.615], [7.138, 1.321, 10.787], [1.216, 6.734, 6.063], [0.944, 7.776, 11.011], [5.32, 7.099, 12.866], [5.097, 9.834, 9.601], [2.69, 1.112, 6.219], [6.204, 5.806, 13.395], [3.016, 6.702, 11.686], [10.229, 8.832, 11.078], [4.556, 8.613, 10.564], [9.99, 1.061, 12.324], [8.066, 5.465, 8.654], [4.839, 3.737, 10.398], [8.58, 1.24, 11.54], [8.619, 6.443, 6.1], [5.19, 9.317, 7.987], [2.451, 5.576, 8.41], [8.099, 9.102, 5.766], [5.68, 4.032, 21.046], [4.21, 7.532, 22.434], [2.914, 2.285, 22.809], [2.152, 5.777, 19.19], [5.357, 9.282, 22.859], [5.032, 9.164, 15.659], [1.839, 2.247, 19.088], [8.21, 4.033, 20.856], [7.21, 7.54, 17.115], [6.796, 5.782, 21.337], [1.546, 2.285, 21.334], [0.448, 9.196, 15.339], [7.052, 5.76, 19.076], [4.701, 4.322, 17.489], [1.547, 9.284, 21.331], [0.598, 5.81, 17.119], [0.108, 2.282, 22.86], [3.318, 0.476, 18.793], [7.389, 0.925, 17.064], [2.915, 9.286, 22.806], [2.914, 5.788, 22.808], [4.21, 0.532, 22.436], [8.513, 4.089, 18.719], [2.384, 0.261, 16.954], [3.172, 3.941, 18.758], [4.991, 2.074, 15.558], [4.346, 2.275, 18.959], [7.219, 3.942, 17.119], [5.726, 8.944, 17.579], [2.96, 7.534, 20.849], [1.786, 9.312, 19.161], [5.355, 5.781, 22.859], [1.164, 2.404, 15.439], [8.164, 5.785, 22.813], [7.066, 2.307, 19.238], [5.869, 2.334, 17.527], [0.43, 4.034, 21.047], [7.067, 9.311, 19.135], [0.431, 7.534, 21.046], [0.108, 9.284, 22.859], [9.461, 7.533, 22.439], [0.658, 5.928, 15.226], [9.65, 5.796, 18.919], [6.154, 5.71, 17.052], [4.948, 0.418, 17.536], [0.534, 9.199, 17.419], [4.209, 4.031, 22.437], [8.21, 0.533, 20.855], [9.599, 2.333, 18.932], [8.166, 2.285, 22.814], [8.212, 7.532, 20.855], [0.57, 2.501, 17.421], [9.559, 9.326, 18.846], [6.797, 2.284, 21.339], [4.306, 9.182, 19.068], [1.918, 7.579, 17.162], [4.718, 7.078, 17.717], [2.96, 0.534, 20.85], [5.682, 0.534, 21.047], [9.463, 0.532, 22.438], [0.431, 0.533, 21.043], [1.545, 5.785, 21.333], [3.065, 7.593, 18.77], [5.357, 2.282, 22.864], [6.798, 9.283, 21.336], [8.51, 0.62, 18.662], [5.684, 7.532, 21.046], [9.46, 4.033, 22.441], [8.166, 9.286, 22.812], [8.512, 7.513, 18.71], [2.957, 4.034, 20.852], [0.107, 5.784, 22.861], [9.864, 7.532, 17.133], [2.23, 7.749, 14.774], [2.029, 8.491, 9.068], [4.013, 0.337, 15.568], [2.659, 0.129, 14.143], [0.703, 2.175, 12.16], [0.848, 0.551, 14.909], [9.884, 4.074, 17.095], [10.222, 0.627, 17.099], [6.224, 5.788, 15.008], [3.246, 3.592, 15.192], [9.444, 7.522, 14.808], [0.229, 4.193, 13.869], [1.959, 4.112, 17.21], [7.562, 1.375, 14.86]]}, "structure_after_r2SCAN": {"cell_angstrom": [10.5, 10.5, 28.0], "elements": "O O O O O O O O O Si O O Si Si O Si Si Si O O O O O O O Si O O O O O Si O O O O O O O O O O Si Si Si O Si O O O Si O O O Si Si O O Si Si Si O Si O Si Si O O Si O Si Si O Hf O O O O O O O Hf Hf O O O Hf Hf O Hf O O O Hf Hf O Hf O O O Hf O O O O O O Hf O O O O Hf O O Hf O Hf Hf O O O O Hf O Hf O O O O O Hf O Hf Hf O Hf Hf O Hf O Hf O O O Na Na Sn O O Sn O O O Na Na Na O Na", "tags": "100100010010101110101101110110001101111000110010000000101110111110110000222121121221112121122211111112121211212221111122122112111222221221222122111111111111111", "positions_angstrom": [[2.34, 2.517, 10.027], [7.977, 2.748, 6.763], [0.426, 9.484, 7.346], [9.813, 1.251, 13.885], [2.584, 2.646, 5.636], [4.185, 0.449, 6.097], [9.515, 9.741, 5.159], [1.527, 5.82, 9.667], [2.039, 4.202, 7.662], [7.746, 1.691, 7.959], [0.025, 10.093, 12.082], [6.371, 1.012, 7.502], [2.496, 1.008, 9.391], [0.568, 9.525, 5.719], [5.486, 4.47, 12.863], [5.3, 5.042, 9.526], [1.459, 6.143, 11.277], [9.56, 9.828, 8.134], [6.52, 10.426, 10.268], [1.297, 8.131, 5.222], [8.501, 6.083, 10.062], [4.098, 0.607, 9.584], [8.597, 4.931, 5.522], [9.024, 8.028, 11.809], [7.48, 2.225, 9.465], [2.112, 2.999, 11.541], [0.085, 3.268, 6.134], [7.762, 5.868, 12.621], [5.567, 6.286, 10.508], [8.351, 9.051, 7.378], [9.152, 0.88, 7.963], [5.559, 10.349, 6.755], [3.539, 2.713, 12.371], [10.368, 5.798, 11.93], [2.138, 6.81, 7.398], [1.551, 10.413, 9.961], [9.64, 9.264, 9.631], [6.157, 2.07, 11.861], [1.885, 4.561, 11.839], [9.245, 4.48, 8.106], [2.243, 1.184, 7.788], [7.773, 6.522, 7.473], [8.899, 6.422, 11.595], [4.563, 7.242, 11.372], [9.147, 3.828, 6.598], [1.614, 5.299, 5.339], [5.01, 3.242, 11.901], [8.038, 7.598, 5.136], [1.598, 0.23, 5.386], [6.657, 4.666, 8.733], [1.607, 3.85, 6.144], [4.051, 5.562, 8.656], [10.165, 6.702, 6.502], [6.602, 9.758, 5.615], [7.16, 1.346, 10.788], [1.216, 6.734, 6.063], [0.988, 7.812, 11.039], [5.356, 7.176, 12.802], [5.118, 9.866, 9.588], [2.69, 1.112, 6.219], [6.254, 5.877, 13.285], [3.059, 6.72, 11.648], [10.268, 8.862, 11.077], [4.555, 8.649, 10.529], [10.037, 1.111, 12.293], [8.066, 5.465, 8.654], [4.864, 3.755, 10.379], [8.594, 1.263, 11.557], [8.619, 6.443, 6.1], [5.19, 9.317, 7.987], [2.451, 5.576, 8.41], [8.099, 9.102, 5.766], [6.09, 4.28, 20.782], [4.62, 7.78, 22.169], [3.324, 2.533, 22.544], [2.535, 6.02, 18.912], [5.767, 9.53, 22.595], [5.456, 9.461, 15.376], [2.22, 2.488, 18.823], [8.619, 4.282, 20.592], [7.588, 7.775, 16.846], [7.206, 6.03, 21.073], [1.956, 2.533, 21.069], [0.806, 9.405, 15.109], [7.44, 6.01, 18.84], [5.078, 4.558, 17.289], [1.957, 9.532, 21.067], [0.99, 6.058, 16.868], [0.518, 2.53, 22.596], [3.704, 0.723, 18.534], [7.76, 1.154, 16.807], [3.325, 9.535, 22.542], [3.323, 6.036, 22.543], [4.62, 0.78, 22.172], [8.904, 4.327, 18.452], [2.748, 0.512, 16.701], [3.531, 4.169, 18.504], [5.338, 2.304, 15.285], [4.726, 2.515, 18.708], [7.596, 4.186, 16.873], [6.113, 9.203, 17.304], [3.37, 7.782, 20.585], [2.178, 9.558, 18.902], [5.765, 6.029, 22.595], [1.488, 2.636, 15.153], [8.574, 6.033, 22.548], [7.456, 2.545, 18.968], [6.239, 2.579, 17.279], [0.84, 4.283, 20.783], [7.456, 9.562, 18.859], [0.841, 7.782, 20.782], [0.518, 9.532, 22.595], [9.871, 7.782, 22.175], [1.038, 6.18, 14.978], [10.032, 6.034, 18.656], [6.504, 5.946, 16.876], [5.31, 0.674, 17.268], [0.917, 9.427, 17.175], [4.619, 4.279, 22.173], [8.62, 0.782, 20.59], [9.991, 2.582, 18.658], [8.576, 2.534, 22.55], [8.621, 7.781, 20.59], [0.943, 2.752, 17.158], [9.949, 9.568, 18.597], [7.207, 2.532, 21.075], [4.695, 9.435, 18.789], [2.312, 7.83, 16.895], [5.095, 7.34, 17.464], [3.37, 0.782, 20.586], [6.092, 0.782, 20.783], [9.872, 0.78, 22.173], [0.841, 0.782, 20.779], [1.955, 6.033, 21.069], [3.452, 7.845, 18.509], [5.766, 2.531, 22.599], [7.208, 9.531, 21.072], [8.893, 0.858, 18.391], [6.094, 7.781, 20.782], [9.87, 4.281, 22.176], [8.576, 9.534, 22.548], [8.894, 7.762, 18.445], [3.367, 4.282, 20.588], [0.517, 6.032, 22.597], [10.248, 7.766, 16.889], [2.578, 8.003, 14.491], [2.033, 8.505, 9.064], [4.342, 0.575, 15.307], [2.959, 0.305, 13.924], [0.752, 2.198, 12.044], [1.153, 0.769, 14.711], [10.262, 4.324, 16.812], [10.61, 0.862, 16.844], [6.355, 5.922, 14.871], [3.598, 3.87, 14.92], [9.82, 7.786, 14.589], [0.387, 4.318, 13.875], [2.342, 4.335, 16.932], [7.632, 1.426, 14.573]]}, "run_times": ["melt and quench of 2 cells with the learned potential PET-MAD, 64 runs (159 atoms): 3,221 to 5,228 s each on 4 vCPUs (AMD EPYC, Intel Xeon).", "r²SCAN relaxation, 124 runs (159 atoms): 97 to 925 s each on 16 vCPUs (AMD EPYC, Intel Xeon).", "HSE06 single point, 4 runs (159 atoms): 355 to 766 s each on 16 vCPUs (AMD EPYC, Intel Xeon)."]}